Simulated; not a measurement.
{"formula": "Mn23B6", "space_group": "Fm-3m", "property": "Bader charges", "method": {"name": "r²SCAN, with Bader's analysis of the density", "program": "our DFT code", "known_error": "In our tests on over 100 crystals, our DFT code's and VASP's mean charges of an element differed by 0.01 e in the median, and by about 0.3 e at most, in perchlorates, where our DFT code's match a calculation with all the electrons."}, "notes": ["Sites are numbered by element in the order of the structure's list, and are given only where an element's atoms differ by 0.05 e or more.", "A range is over the atoms of one site, which the magnetic order or its distortion makes unlike.", "A Bader charge is not an oxidation state: in a salt it's usually smaller, and in an alloy it also counts how the atoms share the space.", "Our own script averages the atoms' charges, and gives any maximum of the density on a bond between two like atoms of a non-metal or metalloid to those atoms.", "Electrons between the atoms, as in an electride, count as an atom's unless the density has a maximum there.", "The remaining notes are on the crystal's structure and ground state.", "r²SCAN can give a metal moments that are too large, or that the real one lacks, and can choose the wrong order.", "r²SCAN's large moments on Mn made several metals' volumes over 5% too large in our tests."], "caution": "The crystal's structure or ground state is in some doubt; see the notes after the results.", "structure": {"cell": {"a": 10.929}, "sites": [["Mn", "4a", 0, 0, 0], ["Mn", "8c", 0.25, 0.25, 0.25], ["Mn", "32f", 0.382, 0.382, 0.382], ["Mn", "48h", 0, 0.171, 0.171], ["B", "24e", 0.2803, 0, 0]], "relaxed_in": "r²SCAN", "starting_structure": "a calculated one from the Alexandria database"}, "values": {"mean_charges_e": {"Mn": 0.3, "B": -1.16}, "charges_of_unlike_sites_e": {"Mn1": 0.24, "Mn2": 0.31, "Mn3": {"from": 0.27, "to": 0.36}, "Mn4": {"from": 0.27, "to": 0.35}}, "mean_basin_volumes_Å3": {"Mn": 11.6, "B": 10.0}}, "ground_state": {"method": "r²SCAN", "program": "our DFT code", "energy_above_hull_meV_per_atom": 41, "magnetic_order": "ferrimagnetic", "kind_of_order_is_decided_in_this_method": false}, "notes_on_the_results": {"notes": ["The remaining notes are on the crystal's structure and ground state.", "The magnetic order is undecided, since the lowest states are too close to rank with confidence.", "A non-collinear magnetic order, of which none was calculated, is likely to be lower.", "In its magnetic order, a distortion strains the crystal by up to 0.8% and shifts atoms by up to 0.07 Å, which is averaged out in the structure that is given."]}, "run_times": {"this_property": ["Our DFT code, r²SCAN single point with Bader charges (29 atoms, 300 k-points, spin-polarised): 8.5 min on 16 vCPUs (AMD EPYC)."]}}